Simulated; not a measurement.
{"material": "amorphous SiO₂/largely crystalline HfO₂ with an oxide layer of 50% Lu and 50% Tl", "family": "dipole layers between amorphous silica and largely crystalline hafnia", "design": {"dopant": "Tl", "codopant": "Lu", "share": 50}, "added_cations_1e14_per_cm2": {"Lu": 3.63, "Tl": 3.63}, "method": "Learned potentials made this structure. NEP89 quenched the two films, and PET-MAD relaxed them, and then, with every mass set to 25 u, melted the middle of the stack at 5000 K, held it at 3200 K for 4.5 ps, cooled it to 1400 K in 9 ps and then to 100 K, and relaxed it. r²SCAN at 500 eV (PAW, Γ point, dipole correction) then relaxed it for up to 12 steps, towards 0.12 eV/Å. Atoms tagged 0 stayed where the potentials put them, and those tagged 2 moved as one body. The undoped stacks' and crystalline oxides' values were calculated beforehand in the DFT code, with the same PAW files. A threshold shift is the vacuum step of a blank, which is the same stack with a layer of HfO₂, less this stack's.", "check_against_measurements": "This method missed its check: for six elements, differences between mean shifts were 0.32 V off, where 0.25 was allowed and predicting no change gives 0.44. That supports a large change's direction, and not its size. The other quantities are unchecked. No measured shift was compared for Lu. No measured shift was compared for Tl.", "limits": "There is no silicon channel, gate metal or fixed charge, and the layer was put at the interface by hand. The potentials have no explicit long-range electrostatics. PET-MAD's energies favour large dipoles more than r²SCAN's do, so it probably exaggerates differences between layers. The slab's free faces can set its gap. The melt's height is fixed by an assumed volume for each oxide, which the added thickness mostly repeats.", "note": "This is one small glass. Its step scatters from glass to glass by 0.6 to 1.2 V, depending on the layer, so only the mean of many is a prediction. A state's shares are as the DFT code divides it among the atoms, and another division would give other shares.", "zero_of_the_shifts": "The blank only adds HfO₂ to HfO₂, which should shift nothing, yet its vacuum step lies 0.26 ± 0.05 V from that of the stack with no layer, for an unknown cause. So the zero of these shifts is unsure by about that much, and those from the blank were mostly more negative than the measured ones.", "threshold_shift_of_all_cells_V": {"mean": -0.734, "standard_error": 0.084, "cells": 125, "mean_from_the_stack_with_no_layer": -0.454}, "r2SCAN": {"vacuum_step_hafnia_less_silica_eV": -0.208, "slab_gap_eV": 3.452, "highest_filled_state_shares": {"O": 0.9, "Si": 0.0, "Hf": 0.03, "Tl": 0.05, "Lu": 0.03}, "lowest_empty_state_shares": {"O": 0.34, "Si": 0.02, "Hf": 0.01, "Tl": 0.56, "Lu": 0.07}, "threshold_shift_V": -0.847, "largest_force_left_eV_per_angstrom": 0.089, "dopants": {"Lu": {"effective_coordination_number": 5.46, "oxygen_bond_angstrom": 2.22, "share_of_its_oxygens_on_Si": 0.2, "share_of_its_oxygens_on_Hf": 0.8}, "Tl": {"effective_coordination_number": 3.2, "oxygen_bond_angstrom": 2.613, "share_of_its_oxygens_on_Si": 0.57, "share_of_its_oxygens_on_Hf": 0.43}}, "Si_O_Si_bridges": 47, "oxygens_on_one_Si": 3, "O_O_bonds": 0}, "structure_from_the_learned_potentials": {"cell_angstrom": [10.5, 10.5, 29.0], "elements": "O Si O O O Si Si Si Si O O Si O O Si O O Si O O O Si O O O O O Si Si Si O O O O O Si O Si O Si O O O Si Si O O O Si Si O O Si O Si O O O O O O Si O O Si O O O O O O Si Hf O O Hf O Hf O Hf O O Hf O Hf O O O O O Hf Hf Hf O O Hf O O O Hf O Hf O Hf O O O O Hf Hf Hf Hf O Hf O O O Hf O O O O O Hf O Hf O O O O Hf O O O O Hf O O O O O Hf O O Tl Tl Lu O O Lu O Lu O O O O O Tl Lu Tl", "tags": "0001011010000111101011011110001101000101110000011001111010000110010101112222112111222211111122212211222211112211122221122121221111122111212222111111111111111111", "positions_angstrom": [[9.705, 2.914, 5.22], [5.353, 4.503, 6.631], [2.316, 9.972, 5.745], [5.995, 3.609, 10.542], [0.91, 6.389, 7.561], [9.166, 6.31, 11.927], [4.824, 10.096, 11.646], [0.956, 6.766, 5.961], [2.525, 8.549, 10.696], [6.154, 0.969, 7.826], [7.594, 1.298, 5.658], [10.492, 2.656, 8.37], [0.578, 3.699, 7.275], [7.567, 8.64, 10.197], [4.716, 2.554, 10.79], [1.748, 7.435, 9.857], [2.32, 10.004, 9.984], [9.18, 1.547, 5.997], [5.315, 10.174, 10.047], [6.654, 5.392, 6.252], [0.961, 3.869, 11.733], [2.034, 9.804, 13.147], [1.204, 1.643, 8.748], [0.808, 0.367, 12.842], [7.964, 7.386, 12.43], [5.161, 1.373, 11.809], [8.913, 4.643, 11.872], [7.882, 5.614, 7.257], [3.874, 9.891, 6.281], [2.011, 6.292, 8.746], [10.371, 6.538, 12.909], [6.52, 6.182, 9.986], [5.508, 2.968, 6.114], [2.733, 5.796, 12.153], [10.183, 0.298, 5.647], [0.75, 9.684, 6.21], [4.953, 0.424, 5.579], [7.814, 7.174, 9.555], [9.308, 1.839, 7.595], [2.341, 4.559, 11.211], [10.341, 0.053, 10.284], [3.517, 3.452, 11.373], [0.666, 5.363, 5.138], [6.073, 1.426, 6.261], [3.725, 6.947, 6.444], [9.153, 5.271, 6.412], [5.13, 4.514, 8.252], [2.15, 4.926, 9.61], [9.953, 3.497, 11.298], [10.303, 4.247, 5.954], [4.221, 5.457, 5.986], [9.902, 3.372, 9.688], [1.043, 0.084, 9.172], [1.66, 8.584, 12.079], [6.313, 4.667, 9.355], [3.804, 10.355, 7.846], [9.552, 2.029, 11.908], [2.442, 7.147, 5.508], [4.506, 8.368, 6.206], [0.769, 9.697, 7.844], [0.193, 8.203, 5.744], [7.628, 8.9, 11.82], [6.186, 9.428, 12.381], [7.91, 7.113, 7.908], [4.909, 0.551, 8.795], [4.068, 8.475, 11.19], [7.689, 4.542, 8.478], [4.279, 1.94, 9.369], [3.37, 6.848, 8.04], [3.537, 10.341, 12.765], [9.172, 6.629, 10.298], [10.027, 0.455, 11.825], [0.861, 6.583, 23.423], [0.852, 2.581, 21.855], [0.86, 5.106, 22.039], [4.358, 1.329, 23.436], [0.853, 8.977, 18.015], [2.609, 10.114, 18.046], [2.61, 5.433, 23.855], [0.766, 2.578, 19.8], [6.498, 2.683, 15.535], [9.606, 8.983, 20.154], [6.108, 3.992, 22.329], [6.11, 0.181, 23.862], [0.857, 1.326, 23.435], [7.856, 10.36, 22.041], [2.678, 0.728, 16.368], [2.664, 3.328, 20.204], [2.572, 8.988, 20.113], [1.196, 1.115, 18.496], [6.111, 5.04, 18.504], [4.496, 2.467, 19.787], [7.859, 6.582, 23.426], [4.355, 7.83, 21.848], [0.858, 10.361, 22.034], [9.559, 5.002, 18.307], [2.607, 2.623, 23.81], [7.854, 2.583, 21.85], [7.703, 1.115, 18.09], [8.192, 2.441, 16.552], [6.111, 7.872, 23.803], [7.858, 1.331, 23.434], [4.36, 10.357, 22.047], [2.608, 3.991, 22.334], [2.488, 6.449, 19.449], [5.543, 0.206, 16.623], [4.003, 0.821, 18.84], [0.536, 6.317, 17.782], [6.108, 9.244, 22.331], [9.608, 9.247, 22.32], [6.066, 10.266, 18.507], [2.451, 5.342, 17.355], [9.716, 1.11, 16.41], [4.359, 6.577, 23.43], [2.602, 7.875, 23.801], [9.601, 2.627, 23.812], [7.854, 7.832, 21.841], [0.798, 7.621, 19.6], [2.213, 6.278, 15.66], [9.61, 5.438, 23.853], [4.358, 5.106, 22.04], [6.134, 3.822, 20.228], [9.609, 7.878, 23.791], [4.215, 7.534, 19.631], [4.355, 2.579, 21.85], [2.607, 9.243, 22.326], [1.98, 8.962, 14.498], [7.745, 9.029, 18.205], [6.167, 1.211, 20.04], [6.02, 6.486, 19.894], [7.833, 7.637, 19.664], [9.61, 0.183, 23.851], [6.109, 5.431, 23.854], [9.588, 3.835, 20.125], [4.279, 8.803, 18.057], [7.837, 2.331, 19.8], [2.604, 0.181, 23.854], [5.013, 3.282, 18.024], [7.858, 5.11, 22.038], [0.861, 7.832, 21.837], [6.106, 2.624, 23.805], [9.607, 3.994, 22.334], [9.568, 3.878, 16.407], [9.57, 1.318, 19.924], [10.26, 7.835, 16.002], [4.809, 8.716, 15.482], [4.523, 2.075, 16.341], [8.771, 9.99, 12.248], [0.903, 3.817, 18.213], [1.074, 2.278, 16.588], [7.789, 3.641, 18.214], [9.578, 10.362, 18.365], [4.408, 5.948, 17.879], [7.79, 6.162, 18.047], [9.576, 6.481, 19.831], [2.804, 3.584, 16.359], [6.024, 8.966, 20.171], [7.063, 2.667, 13.187], [1.74, 6.88, 13.711], [5.185, 6.44, 12.447]]}, "structure_after_r2SCAN": {"cell_angstrom": [10.5, 10.5, 29.0], "elements": "O Si O O O Si Si Si Si O O Si O O Si O O Si O O O Si O O O O O Si Si Si O O O O O Si O Si O Si O O O Si Si O O O Si Si O O Si O Si O O O O O O Si O O Si O O O O O O Si Hf O O Hf O Hf O Hf O O Hf O Hf O O O O O Hf Hf Hf O O Hf O O O Hf O Hf O Hf O O O O Hf Hf Hf Hf O Hf O O O Hf O O O O O Hf O Hf O O O O Hf O O O O Hf O O O O O Hf O O Tl Tl Lu O O Lu O Lu O O O O O Tl Lu Tl", "tags": "0001011010000111101011011110001101000101110000011001111010000110010101112222112111222211111122212211222211112211122221122121221111122111212222111111111111111111", "positions_angstrom": [[9.705, 2.914, 5.22], [5.353, 4.503, 6.631], [2.316, 9.972, 5.745], [5.979, 3.612, 10.549], [0.91, 6.389, 7.561], [9.064, 6.28, 11.885], [4.764, 10.064, 11.619], [0.956, 6.766, 5.961], [2.486, 8.556, 10.697], [6.154, 0.969, 7.826], [7.594, 1.298, 5.658], [10.492, 2.656, 8.37], [0.578, 3.699, 7.275], [7.517, 8.648, 10.173], [4.689, 2.576, 10.779], [1.735, 7.442, 9.843], [2.296, 10.013, 9.982], [9.18, 1.547, 5.997], [5.289, 10.152, 10.034], [6.654, 5.392, 6.252], [0.896, 3.838, 11.724], [1.967, 9.846, 13.105], [1.204, 1.643, 8.748], [0.742, 0.393, 12.775], [7.855, 7.353, 12.387], [5.13, 1.365, 11.768], [8.83, 4.622, 11.833], [7.882, 5.614, 7.257], [3.874, 9.891, 6.281], [2.011, 6.292, 8.746], [10.272, 6.553, 12.841], [6.481, 6.188, 9.965], [5.508, 2.968, 6.114], [2.641, 5.765, 12.235], [10.183, 0.298, 5.647], [0.75, 9.684, 6.21], [4.953, 0.424, 5.579], [7.768, 7.18, 9.543], [9.308, 1.839, 7.595], [2.283, 4.553, 11.248], [10.288, 0.046, 10.238], [3.483, 3.46, 11.368], [0.666, 5.363, 5.138], [6.073, 1.426, 6.261], [3.725, 6.947, 6.444], [9.153, 5.271, 6.412], [5.13, 4.514, 8.252], [2.133, 4.945, 9.64], [9.881, 3.485, 11.283], [10.303, 4.247, 5.954], [4.221, 5.457, 5.986], [9.882, 3.379, 9.666], [1.023, 0.087, 9.171], [1.591, 8.606, 12.056], [6.31, 4.664, 9.361], [3.804, 10.355, 7.846], [9.455, 2.013, 11.854], [2.442, 7.147, 5.508], [4.506, 8.368, 6.206], [0.769, 9.697, 7.844], [0.193, 8.203, 5.744], [7.565, 8.882, 11.797], [6.142, 9.451, 12.37], [7.91, 7.113, 7.908], [4.909, 0.551, 8.795], [4.024, 8.473, 11.196], [7.689, 4.542, 8.478], [4.272, 1.94, 9.359], [3.37, 6.848, 8.04], [3.46, 10.376, 12.686], [9.121, 6.625, 10.272], [9.954, 0.452, 11.775], [-0.221, 6.772, 23.334], [-0.229, 2.77, 21.766], [-0.221, 5.295, 21.95], [3.277, 1.518, 23.346], [-0.196, 9.189, 17.888], [1.554, 10.328, 17.88], [1.528, 5.621, 23.766], [-0.31, 2.766, 19.72], [5.479, 2.823, 15.388], [8.536, 9.186, 20.046], [5.026, 4.181, 22.24], [5.029, 0.37, 23.773], [-0.225, 1.515, 23.346], [6.775, 10.548, 21.952], [1.574, 0.955, 16.224], [1.595, 3.526, 20.096], [1.501, 9.188, 20.016], [0.164, 1.319, 18.41], [5.065, 5.26, 18.45], [3.428, 2.682, 19.687], [6.777, 6.771, 23.337], [3.274, 8.019, 21.759], [-0.223, 10.55, 21.945], [8.497, 5.215, 18.236], [1.526, 2.812, 23.72], [6.772, 2.771, 21.76], [6.606, 1.328, 17.997], [7.118, 2.666, 16.485], [5.029, 8.061, 23.714], [6.776, 1.52, 23.344], [3.278, 10.546, 21.957], [1.527, 4.18, 22.244], [1.407, 6.648, 19.396], [4.489, 0.341, 16.511], [2.959, 1.084, 18.624], [-0.511, 6.516, 17.688], [5.027, 9.433, 22.242], [8.526, 9.436, 22.23], [4.982, 10.481, 18.444], [1.403, 5.515, 17.403], [8.643, 1.322, 16.314], [3.278, 6.766, 23.341], [1.521, 8.064, 23.711], [8.519, 2.816, 23.722], [6.773, 8.021, 21.752], [-0.264, 7.853, 19.51], [1.328, 6.501, 15.723], [8.528, 5.626, 23.764], [3.276, 5.295, 21.951], [5.057, 4.023, 20.143], [8.527, 8.066, 23.701], [3.155, 7.737, 19.564], [3.274, 2.767, 21.761], [1.526, 9.432, 22.236], [1.916, 9.029, 14.467], [6.658, 9.234, 18.116], [5.076, 1.418, 19.963], [4.977, 6.695, 19.843], [6.775, 7.844, 19.577], [8.528, 0.372, 23.762], [5.027, 5.62, 23.765], [8.507, 4.028, 20.042], [3.222, 9.005, 17.973], [6.762, 2.532, 19.715], [1.522, 0.369, 23.765], [3.99, 3.504, 17.929], [6.776, 5.298, 21.949], [-0.221, 8.02, 21.748], [5.024, 2.812, 23.715], [8.525, 4.183, 22.245], [8.526, 4.086, 16.327], [8.494, 1.519, 19.792], [9.561, 7.925, 15.757], [4.307, 8.67, 15.638], [3.475, 2.248, 16.286], [8.728, 9.956, 12.213], [-0.17, 4.031, 18.161], [0.001, 2.517, 16.512], [6.735, 3.865, 18.137], [8.502, 10.55, 18.243], [3.349, 6.161, 17.885], [6.727, 6.382, 17.965], [8.522, 6.687, 19.737], [1.76, 3.785, 16.346], [4.934, 9.174, 20.078], [6.885, 1.923, 13.411], [1.57, 6.941, 13.725], [5.142, 6.369, 12.593]]}, "run_times": ["melt and quench of 2 cells with the learned potential PET-MAD, 64 runs (160 atoms): 1,968 to 5,215 s each on 4 vCPUs (AMD EPYC, Intel Xeon).", "r²SCAN relaxation, 125 runs (160 atoms): 128 to 1,288 s each on 16 vCPUs (AMD EPYC, Intel Xeon).", "HSE06 single point, 4 runs (160 atoms): 514 to 918 s each on 16 vCPUs (AMD EPYC, Intel Xeon)."]}